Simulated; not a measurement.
{"material": "amorphous SiO₂/largely crystalline HfO₂ with an oxide layer of 50% Ca and 50% Sm", "family": "dipole layers between amorphous silica and largely crystalline hafnia", "design": {"dopant": "Sm", "codopant": "Ca", "share": 50}, "added_cations_1e14_per_cm2": {"Ca": 3.63, "Sm": 3.63}, "method": "Learned potentials made this structure. NEP89 quenched the two films, and PET-MAD relaxed them, and then, with every mass set to 25 u, melted the middle of the stack at 5000 K, held it at 3200 K for 4.5 ps, cooled it to 1400 K in 9 ps and then to 100 K, and relaxed it. r²SCAN in our DFT code at 500 eV (PAW, Γ point, dipole correction) then relaxed it for up to 12 steps, towards 0.12 eV/Å. Atoms tagged 0 stayed where the potentials put them, and those tagged 2 moved as one body. The undoped stacks' and crystalline oxides' values were calculated beforehand in our DFT code, with the same PAW files. A threshold shift is the vacuum step of a blank, which is the same stack with a layer of HfO₂, less this stack's. The learned potential is poor for open 4f shells, so it melted Y in place of Sm, and only the DFT relaxation tells the two apart. There Sm is trivalent, with its 4f electrons held in the core, so their levels are left out of the gap.", "check_against_measurements": "This method missed its check: for six elements, differences between mean shifts were 0.32 V off, where 0.25 was allowed and predicting no change gives 0.44. That supports a large change's direction, and not its size. The other quantities are unchecked. No measured shift was compared for Ca. No measured shift was compared for Sm.", "limits": "There is no silicon channel, gate metal or fixed charge, and the layer was put at the interface by hand. The potentials have no explicit long-range electrostatics. PET-MAD's energies favour large dipoles more than r²SCAN's do, so it probably exaggerates differences between layers. The slab's free faces can set its gap. The melt's height is fixed by an assumed volume for each oxide, which the added thickness mostly repeats.", "note": "This is one small glass. Its step scatters from glass to glass by 0.6 to 1.2 V, depending on the layer, so only the mean of many is a prediction. A state's shares are as our DFT code divides it among the atoms, and another division would give other shares.", "caution": "Some of these results are doubtful; see the notes after them.", "zero_of_the_shifts": "The blank only adds HfO₂ to HfO₂, which should shift nothing, yet its vacuum step lies 0.26 ± 0.05 V from that of the stack with no layer, for an unknown cause. So the zero of these shifts is unsure by about that much, and those from the blank were mostly more negative than the measured ones.", "threshold_shift_of_all_cells_V": {"mean": -0.645, "standard_error": 0.078, "cells": 128, "mean_from_the_stack_with_no_layer": -0.38}, "r2SCAN": {"vacuum_step_hafnia_less_silica_eV": -1.825, "slab_gap_eV": 3.231, "highest_filled_state_shares": {"Si": 0.05, "O": 0.94, "Hf": 0.0, "Sm": 0.0, "Ca": 0.02}, "lowest_empty_state_shares": {"Si": 0.0, "O": 0.47, "Hf": 0.53, "Sm": 0.0, "Ca": 0.0}, "threshold_shift_V": 0.285, "largest_force_left_eV_per_angstrom": 0.108, "dopants": {"Ca": {"effective_coordination_number": 4.88, "oxygen_bond_angstrom": 2.347, "share_of_its_oxygens_on_Si": 0.82, "share_of_its_oxygens_on_Hf": 0.36}, "Sm": {"effective_coordination_number": 5.07, "oxygen_bond_angstrom": 2.346, "share_of_its_oxygens_on_Si": 0.33, "share_of_its_oxygens_on_Hf": 0.67}}, "Si_O_Si_bridges": 39, "oxygens_on_one_Si": 18, "O_O_bonds": 0}, "structure_from_the_learned_potentials": {"cell_angstrom": [10.5, 10.5, 30.0], "elements": "Si O Si O O O O Si Si Si O Si Si O O O O O Si O O O Si Si O O Si O O Si Si O Si O O O O O Si O O Si O O O O O Si Si O O O O Si Si O O O O O O Si Si O O O O Si O Si O O O Hf Hf O Hf Hf O Hf Hf O O O O O O O O O Hf Hf Hf O O O O O O O Hf Hf Hf Hf O O O O Hf O O O Hf O O Hf O O O O O Hf O O O O O Hf O O O O Hf O Hf Hf Hf Hf O O O O O Hf Sm Sm O Ca Sm O O O Sm Ca O Ca O O O O Ca O", "tags": "111110010000110110011101010101100001001110000101001011000001110010111011222111211211211111222111121211121212111112122212112122121112111112111221111111111111111111", "positions_angstrom": [[7.192, 6.914, 10.283], [2.557, 8.805, 12.757], [2.5, 2.557, 10.494], [1.101, 1.461, 14.587], [4.062, 2.452, 10.001], [4.228, 0.771, 6.436], [3.615, 0.023, 8.79], [10.16, 6.43, 10.566], [8.544, 1.323, 6.551], [1.654, 8.799, 7.056], [7.317, 7.693, 6.533], [6.32, 3.353, 6.588], [7.993, 3.731, 14.837], [6.438, 6.151, 11.51], [10.498, 6.438, 8.977], [8.731, 7.171, 10.818], [6.672, 8.425, 10.219], [3.289, 8.769, 6.887], [4.272, 9.977, 7.405], [5.109, 9.83, 11.64], [5.65, 1.442, 13.167], [7.839, 5.306, 15.218], [1.027, 1.058, 6.267], [5.497, 3.13, 9.583], [3.034, 5.487, 8.452], [1.915, 0.98, 10.407], [7.544, 6.204, 7.175], [0.883, 7.376, 11.262], [8.376, 9.32, 8.416], [2.867, 4.892, 15.549], [6.243, 2.792, 12.539], [3.107, 3.1, 7.562], [0.102, 6.146, 7.397], [7.594, 2.522, 6.003], [7.888, 10.376, 6.136], [7.122, 0.432, 10.087], [9.104, 5.886, 6.868], [1.35, 9.315, 8.597], [10.018, 1.523, 14.441], [9.62, 0.045, 10.524], [7.588, 3.318, 13.336], [2.081, 4.222, 8.097], [1.308, 1.248, 7.872], [0.946, 4.78, 7.09], [2.177, 1.953, 5.489], [2.304, 3.011, 11.985], [8.712, 1.345, 8.196], [6.591, 9.758, 11.074], [7.343, 9.203, 7.136], [6.665, 4.953, 6.595], [1.3, 5.251, 16.113], [1.139, 9.95, 6.009], [7.779, 9.662, 12.273], [4.108, 5.901, 9.57], [8.544, 0.18, 9.32], [5.803, 9.532, 7.527], [6.145, 2.661, 8.066], [0.892, 7.412, 6.747], [7.179, 6.339, 8.754], [6.449, 2.879, 10.9], [1.625, 3.541, 9.513], [9.313, 10.287, 12.122], [2.012, 0.276, 8.984], [4.918, 3.121, 5.751], [3.471, 5.894, 11.139], [10.025, 1.533, 5.907], [9.529, 3.04, 15.014], [1.087, 8.172, 12.716], [5.221, 4.713, 9.476], [3.613, 2.255, 6.262], [4.515, 7.388, 9.322], [9.447, 1.161, 12.965], [2.109, 9.656, 22.662], [9.115, 7.984, 23.793], [0.376, 5.548, 22.184], [0.385, 3.605, 21.089], [9.102, 2.694, 21.604], [4.74, 5.835, 12.701], [9.124, 4.558, 22.69], [3.956, 5.29, 18.278], [5.576, 7.647, 19.921], [7.366, 6.739, 23.921], [1.418, 8.86, 16.237], [7.399, 1.217, 21.44], [5.613, 1.592, 23.367], [3.893, 0.602, 15.106], [7.912, 8.145, 17.892], [7.515, 0.712, 17.522], [9.383, 4.059, 17.815], [2.086, 1.136, 19.876], [3.856, 0.257, 23.2], [7.357, 0.256, 23.211], [5.612, 7.993, 23.786], [5.923, 9.603, 19.628], [3.863, 3.633, 21.126], [5.575, 4.125, 17.894], [5.622, 1.746, 19.58], [3.868, 9.179, 24.503], [9.987, 6.733, 17.736], [9.116, 1.588, 23.383], [0.192, 0.398, 19.513], [0.431, 7.299, 15.862], [7.327, 0.514, 19.515], [3.876, 5.551, 22.183], [3.934, 6.232, 20.231], [2.114, 1.592, 23.365], [7.462, 6.572, 20.098], [2.104, 7.086, 21.986], [9.175, 7.699, 19.453], [3.98, 1.163, 21.446], [0.279, 1.133, 17.638], [8.865, 9.699, 19.806], [2.138, 2.605, 21.512], [5.626, 4.565, 22.68], [9.16, 8.073, 15.342], [0.355, 0.254, 23.21], [5.606, 7.085, 21.98], [3.865, 6.737, 23.923], [9.031, 1.841, 19.429], [0.361, 9.174, 24.511], [9.222, 0.62, 15.578], [4.027, 0.33, 19.565], [7.355, 9.177, 24.511], [0.637, 8.885, 19.52], [2.125, 4.562, 22.681], [0.366, 6.734, 23.93], [7.372, 3.72, 21.082], [7.38, 5.549, 22.182], [0.14, 1.118, 21.414], [5.52, 6.753, 18.208], [0.798, 7.046, 13.86], [5.614, 9.657, 22.651], [9.034, 2.144, 17.232], [0.316, 6.15, 20.144], [0.684, 5.061, 18.248], [8.086, 9.447, 16.312], [5.628, 2.679, 21.573], [2.112, 7.988, 23.791], [3.056, 5.183, 13.965], [3.853, 5.836, 16.383], [6.648, 9.275, 15.123], [9.118, 7.081, 21.985], [9.109, 9.652, 22.665], [2.078, 7.584, 19.952], [5.109, 2.252, 16.758], [4.899, 9.7, 13.83], [2.351, 4.061, 18.619], [3.432, 2.36, 13.729], [7.29, 5.536, 17.471], [3.616, 8.848, 19.886], [5.156, 3.924, 13.003], [3.772, 0.794, 17.711], [2.074, 0.384, 16.243], [7.618, 7.364, 13.702], [3.366, 3.341, 15.84], [1.463, 5.047, 12.364], [10.156, 5.029, 11.259], [10.352, 9.25, 12.763], [5.318, 7.423, 13.652], [7.273, 2.927, 16.089], [3.424, 8.668, 10.65], [2.165, 6.618, 18.281]]}, "structure_after_r2SCAN": {"cell_angstrom": [10.5, 10.5, 30.0], "elements": "Si O Si O O O O Si Si Si O Si Si O O O O O Si O O O Si Si O O Si O O Si Si O Si O O O O O Si O O Si O O O O O Si Si O O O O Si Si O O O O O O Si Si O O O O Si O Si O O O Hf Hf O Hf Hf O Hf Hf O O O O O O O O O Hf Hf Hf O O O O O O O Hf Hf Hf Hf O O O O Hf O O O Hf O O Hf O O O O O Hf O O O O O Hf O O O O Hf O Hf Hf Hf Hf O O O O O Hf Sm Sm O Ca Sm O O O Sm Ca O Ca O O O O Ca O", "tags": "111110010000110110011101010101100001001110000101001011000001110010111011222111211211211111222111121211121212111112122212112122121112111112111221111111111111111111", "positions_angstrom": [[7.26, 6.933, 10.264], [2.602, 8.848, 12.719], [2.536, 2.561, 10.478], [1.358, 1.446, 14.413], [4.104, 2.45, 10.006], [4.228, 0.771, 6.436], [3.615, 0.023, 8.79], [10.206, 6.483, 10.564], [8.544, 1.323, 6.551], [1.654, 8.799, 7.056], [7.317, 7.693, 6.533], [6.32, 3.353, 6.588], [8.356, 3.834, 14.666], [6.548, 6.101, 11.454], [10.498, 6.438, 8.977], [8.787, 7.25, 10.8], [6.671, 8.423, 10.257], [3.289, 8.769, 6.887], [4.272, 9.977, 7.405], [5.13, 9.897, 11.603], [5.914, 1.492, 13.142], [8.239, 5.418, 15.007], [1.027, 1.058, 6.267], [5.527, 3.147, 9.567], [3.034, 5.487, 8.452], [1.931, 0.996, 10.404], [7.544, 6.204, 7.175], [0.958, 7.435, 11.187], [8.376, 9.32, 8.416], [3.085, 4.938, 15.478], [6.438, 2.855, 12.495], [3.107, 3.1, 7.562], [0.102, 6.146, 7.397], [7.594, 2.522, 6.003], [7.888, 10.376, 6.136], [7.131, 0.455, 10.075], [9.104, 5.886, 6.868], [1.35, 9.315, 8.597], [10.278, 1.575, 14.31], [9.648, 0.024, 10.492], [7.816, 3.39, 13.222], [2.081, 4.222, 8.097], [1.308, 1.248, 7.872], [0.946, 4.78, 7.09], [2.177, 1.953, 5.489], [2.382, 3.055, 11.963], [8.712, 1.345, 8.196], [6.616, 9.789, 11.062], [7.343, 9.203, 7.136], [6.665, 4.953, 6.595], [1.544, 5.308, 16.084], [1.139, 9.95, 6.009], [7.813, 9.708, 12.263], [4.142, 5.93, 9.525], [8.544, 0.18, 9.32], [5.803, 9.532, 7.527], [6.145, 2.661, 8.066], [0.892, 7.412, 6.747], [7.179, 6.339, 8.754], [6.527, 2.935, 10.852], [1.638, 3.547, 9.52], [9.367, 10.289, 12.086], [2.012, 0.276, 8.984], [4.918, 3.121, 5.751], [3.577, 5.97, 11.125], [10.025, 1.533, 5.907], [9.876, 3.135, 14.778], [1.149, 8.191, 12.657], [5.229, 4.723, 9.448], [3.613, 2.255, 6.262], [4.535, 7.413, 9.232], [9.6, 1.167, 12.895], [2.446, 9.771, 22.578], [9.452, 8.1, 23.708], [0.713, 5.663, 22.1], [0.714, 3.725, 20.994], [9.435, 2.81, 21.522], [4.896, 5.856, 12.664], [9.461, 4.674, 22.605], [4.283, 5.378, 18.175], [5.902, 7.735, 19.821], [7.703, 6.855, 23.836], [1.662, 8.833, 16.098], [7.736, 1.333, 21.363], [5.95, 1.708, 23.282], [4.17, 0.742, 15.071], [8.235, 8.34, 17.884], [7.786, 0.855, 17.447], [9.73, 4.136, 17.75], [2.417, 1.237, 19.797], [4.193, 0.372, 23.115], [7.694, 0.372, 23.127], [5.949, 8.108, 23.702], [6.259, 9.692, 19.572], [4.204, 3.747, 21.051], [5.853, 4.178, 17.784], [5.953, 1.833, 19.525], [4.204, 9.294, 24.418], [10.239, 6.796, 17.686], [9.453, 1.704, 23.298], [0.512, 0.496, 19.463], [0.623, 7.302, 15.78], [7.649, 0.605, 19.448], [4.213, 5.667, 22.098], [4.265, 6.328, 20.145], [2.452, 1.708, 23.28], [7.79, 6.672, 20.034], [2.441, 7.201, 21.901], [9.492, 7.817, 19.4], [4.297, 1.286, 21.374], [0.558, 1.215, 17.591], [9.21, 9.821, 19.791], [2.479, 2.711, 21.408], [5.963, 4.68, 22.595], [9.37, 8.137, 15.31], [0.692, 0.37, 23.125], [5.943, 7.2, 21.896], [4.202, 6.853, 23.839], [9.338, 1.95, 19.355], [0.698, 9.29, 24.427], [9.513, 0.733, 15.517], [4.373, 0.412, 19.504], [7.692, 9.293, 24.427], [0.978, 8.996, 19.431], [2.462, 4.678, 22.597], [0.703, 6.849, 23.845], [7.706, 3.835, 20.999], [7.718, 5.664, 22.098], [0.479, 1.246, 21.339], [5.838, 6.829, 18.117], [0.894, 7.03, 13.773], [5.951, 9.773, 22.566], [9.339, 2.242, 17.188], [0.658, 6.274, 20.076], [1.014, 5.153, 18.214], [8.367, 9.554, 16.255], [5.961, 2.787, 21.491], [2.448, 8.103, 23.707], [3.205, 5.258, 13.895], [4.12, 5.867, 16.275], [6.885, 9.347, 15.155], [9.455, 7.197, 21.9], [9.446, 9.767, 22.581], [2.412, 7.68, 19.859], [5.43, 2.243, 16.558], [5.103, 9.7, 13.831], [2.666, 4.161, 18.594], [3.607, 2.407, 13.634], [7.661, 5.562, 17.336], [3.957, 8.932, 19.814], [5.347, 3.962, 13.018], [4.104, 0.801, 17.656], [2.302, 0.42, 16.197], [7.892, 7.383, 13.611], [3.542, 3.385, 15.744], [1.581, 5.097, 12.302], [10.188, 5.124, 11.335], [10.353, 9.202, 12.737], [5.572, 7.397, 13.626], [7.686, 3.125, 16.008], [3.487, 8.674, 10.617], [2.483, 6.711, 18.195]]}, "notes_on_the_results": {"known_limit": "Where our DFT code holds a lanthanide's 4f shell in the core, it uses pslibrary's PAW files with an added f projector. That projector was set by agreement with VASP, so a repeat in VASP isn't wholly independent. "}, "run_times": ["melt and quench of 2 cells with the learned potential PET-MAD, 64 runs (162 atoms): 2,143 to 5,808 s each on 4 vCPUs (AMD EPYC, Intel Xeon).", "r²SCAN relaxation in our DFT code, 128 runs (162 atoms): 126 to 911 s each on 16 vCPUs (AMD EPYC, Intel Xeon).", "HSE06 single point in our DFT code, 4 runs (162 atoms): 661 to 1,191 s each on 16 vCPUs (AMD EPYC, Intel Xeon)."]}